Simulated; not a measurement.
{"formula": "Cs2Te3", "space_group": "Cmc2_1", "property": "point defect", "of": {"defect": "Cs vacancy", "site": ["Cs", "4a", 0, 0.0802, 0]}, "method": {"name": "HSE06 supercell at one k-point, with the atoms held where r²SCAN+rVV10 left them after a search in PBEsol, and corrected for its size", "program": "VASP 6.6.1, with our DFT code for the band gap and the permittivities, and pydefect 0.10.1 for the correction"}, "notes": ["Charges from +3 to −1 were calculated, in a supercell of 50 atoms whose images lie 12.1 Å apart. There, at one mean-value k-point, away from Γ, VASP relaxed 13 defect structures with PBEsol, and then, with r²SCAN+rVV10, the best at each charge that the defect held. A relaxation stops, often at its first step in the second functional, once it is predicted to gain under 4 meV more in the first or 8 meV in the second, and that gain is counted. One that runs out of steps may have up to 50 meV left. The size correction (after Kumagai and Oba) uses a static permittivity of 6.0 to 14.5 by axis. Of two sites it is on the one that is lowest at a charge of +1, by 0.13 eV in PBEsol. Its other charges were started only there, and on another site its levels may differ.", "Only the nearest neighbours are listed, so longer bonds may be left out.", "The remaining notes are on the crystal's structure and ground state.", "Without spin–orbit coupling, a narrow gap in r²SCAN+rVV10 of a compound of Sb, Te, Hg or Tl can be too wide as well as too narrow."], "values": {"host_band_gap_eV": 1.16, "stable_charges": [1, -1], "further_charges_may_be_stable": true, "transition_levels": [{"charges": "+1/-1", "above_valence_band_eV": 0.35, "below_conduction_band_eV": 0.82}]}, "structure": {"cell": {"a": 8.581, "b": 12.132, "c": 8.567}, "sites": [["Cs", "4a", 0, 0.0802, 0], ["Cs", "4a", 0, 0.4095, 0.2168], ["Te", "4a", 0, 0.2808, 0.6539], ["Te", "8b", 0.2495, 0.3326, 0.8516]], "relaxed_in": "r²SCAN+rVV10", "starting_structure": "a calculated one from the Materials Project"}, "ground_state": {"method": "r²SCAN+rVV10", "program": "our DFT code", "energy_above_hull_meV_per_atom": 0, "magnetic_order": "none"}, "notes_on_the_results": {"notes": ["VASP then ran HSE06 on four of the defect's structures and on the perfect cell, with the atoms held. Those are the states that were stable in r²SCAN or might become so, and the hybrid hasn't tested any other charge. The valence-band top is the perfect cell's highest level, moved by r²SCAN's step from its k-point to the true top, and the gap of 1.2 eV is HSE06's by our DFT code. These values leave out spin–orbit coupling, which narrows the ground state's gap by 0.05 eV.", "As the Fermi level rises through the gap, the defect's charge goes from +1 to −1. (+1/−1) lies 0.35 eV above the valence-band top and 0.82 eV below the conduction-band bottom. It takes more than one electron at once, but there the charge 0 lies 0.03 eV higher, so near that a negative U isn't shown.", "Counting from the valence-band top, the study from r²SCAN+rVV10's energies, in the same gap, has (+1/0) at 0.22 eV; (0/−1) at 0.41 eV.", "At a charge of +1, one Te atom nearby moves 1.7 Å towards the site, and then has 2 Te at 2.84 to 2.97 Å. At a charge of −1, its 8 nearest Te (at first 3.84 to 4.57 Å away) move by up to 0.1 Å outwards and 0.1 Å inwards, and its nearest Cs (at first 4.41 Å away) moves about 0.2 Å inwards."], "on_the_method": {"known_error": "This sort of defect wasn't checked systematically, but donors' levels deeper than 0.1 eV were 0.3 eV from measured ones on average, and anion vacancies' 0.5 eV."}}, "run_times": {"this_property": ["Our DFT code, r²SCAN single point, 2 runs (10 atoms): 14 s (3×3×3 k-mesh) and 29 s (90 k-points) on 4 vCPUs (AMD EPYC).", "Our DFT code, r²SCAN single point with band energies (10 atoms, 60 k-points, bands at 78 k-points): 23 s on 16 vCPUs (AMD EPYC).", "Our DFT code, r²SCAN single point with band energies (10 atoms, 60 k-points, bands at 17 k-points): 37 s on 4 vCPUs (AMD EPYC).", "Our DFT code, HSE06 single point with band energies (10 atoms, 48 k-points, bands at 3 k-points): 2.4 min on 32 vCPUs (Intel Xeon).", "Our DFT code, r²SCAN single point with band energies (10 atoms, 48 k-points, bands at 4 k-points): 20 s on 4 vCPUs (AMD EPYC).", "Our DFT code, r²SCAN DFPT Γ-point phonons, permittivity and Born charges with their ground state (10 atoms, 60 k-points, 240-point k-mesh for the density and further k-points of its own for the field's response): 5.3 min on 16 vCPUs (Intel Xeon).", "pydefect, finite-size charge corrections, 17 runs: 2 to 3 s each on 4 vCPUs, summing to 40 s.", "Its runs, timed or not, include those on the perfect crystal, and the semilocal search for the defect's structures."]}}